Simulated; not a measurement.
{"formula": "C18H6Mg3O12", "space_group": "R-3", "property": "band gap under pressure", "method": {"name": "r²SCAN+rVV10, from cells of slightly less and more volume with the shape and atoms relaxed, at 0 K", "program": "dft", "known_error": "In our tests of r²SCAN on nine mostly stiff crystals without moments, the gap's dE/d ln V was on average 1.0 eV from the measured one and its dE/dP 7 meV per GPa, though a soft crystal's error per GPa can be many times that."}, "notes": ["The remaining notes are on the crystal's structure and ground state.", "The gap in r²SCAN+rVV10 is typically 20 to 30% too narrow, by our tests."], "structure": {"cell": {"a": 8.488, "c": 17.841}, "sites": [["Mg", "3a", 0, 0, 0], ["Mg", "6c", 0, 0, 0.1619], ["H", "18f", 0.0038, 0.2934, 0.41], ["C", "18f", 0.0017, 0.1649, 0.4059], ["C", "18f", 0.0022, 0.1653, 0.5938], ["C", "18f", 0.0021, 0.3294, 0.9123], ["O", "18f", 0.0024, 0.2, 0.2197], ["O", "18f", 0.0034, 0.1815, 0.9233]], "relaxed_in": "r²SCAN+rVV10", "starting_structure": "a measured one from the Crystallography Open Database"}, "values": {"gap_slope_with_pressure_meV_per_GPa": -31.9, "gap_slope_with_log_volume_eV": 2.03, "least_direct_gap_slope_with_log_volume_eV": 2.11, "hydrostatic_bulk_modulus_GPa": 63.7}, "ground_state": {"method": "r²SCAN+rVV10", "program": "dft", "energy_above_hull_meV_per_atom": 174, "band_gap_eV": 3.52, "magnetic_order": "none"}, "notes_on_the_results": {"notes": ["With 2% less and more volume (steps of 0.02 in ln V), and the shape and atoms relaxed, the pressure changes by +1.34 and −1.21 GPa, which is a bulk modulus of 63.7 GPa. Each 1% of volume changes a by 0.07% and c by 0.86%.", "The r²SCAN+rVV10 gap changes by −42 meV when squeezed and by +39 meV when stretched, so dE/d ln V is 2.03 eV and dE/dP is −31.9 meV per GPa.", "The least direct gap changes by −44 meV when squeezed and by +41 meV when stretched, so its dE/d ln V is 2.11 eV and its dE/dP is −33.2 meV per GPa.", "The remaining notes are on the crystal's structure and ground state.", "The crystal's relaxation began in space group P-1 with 39 atoms in the primitive cell, and ended within 0.03 Å of the higher symmetry of space group R-3."]}, "run_times": {"this_property": ["r²SCAN+rVV10 relaxation in a fixed cell, 11 runs (39 atoms, 5×5×5 k-mesh): from 23 s (1 step) to 60 s (6 steps) on 16 vCPUs (AMD EPYC), summing to 7.9 min.", "r²SCAN+rVV10 single point with band energies, 3 runs (39 atoms, 3×3×3 k-mesh, bands at 50 k-points): 10 to 12 s each on 16 vCPUs (AMD EPYC), summing to 32 s.", "Together these used 2.2 vCPU-hours."]}}